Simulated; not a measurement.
{"formula": "Sr3W2O9", "space_group": "R-3c", "property": "Seebeck coefficient against doping and temperature", "of": {"carriers": "holes"}, "method": {"name": "Boltzmann equation at a constant relaxation time, on r²SCAN's bands with spin–orbit coupling", "program": "The DFT code and BoltzTraP2 26.3.1", "known_error": "In our only tests with gaps over 1 eV in r²SCAN, on three oxides and TiCoSb, whose gaps reach 2.2 eV, it fell short of all 14 measured coefficients, typically by a third."}, "notes": ["BoltzTraP2 interpolated the bands from 40 k-points that symmetry leaves distinct, and misses further points near the edges by about 3 meV.", "Each mass is that of one parabolic band with as many holes and the same conductivity or Seebeck coefficient.", "The values without an axis are for grains of all orientations side by side.", "While one sign of carrier conducts, the coefficient depends on how the relaxation time changes with energy, and not on its length. The second set of values has scattering in proportion to the density of states, which in doped crystals missed measurements by more, nearly always falling short, and sometimes had the wrong sign.", "The highest power factor is sought among the dopings of 10¹⁷ to 10²¹ per cm³ that give the coefficient the carriers' own sign, and leave the Fermi level within 0.5 eV of the gap.", "Doping only moves the Fermi level in the static crystal's bands, which is crude at 10²¹ per cm³. Phonon drag and polarons are left out, and whether the crystal can be so doped or so heated isn't calculated.", "The remaining notes are on the crystal's structure and ground state.", "In a wide-gap oxide of Ti, V, Nb, Ta, Mo or W, the gap in r²SCAN is typically 0 to 15% below the measured edge of absorption, by our tests."], "structure": {"cell": {"a": 9.769, "c": 13.559}, "sites": [["Sr", "18e", 0.3253, 0, 0.25], ["W", "12c", 0, 0, 0.1424], ["O", "18e", 0.8493, 0, 0.25], ["O", "36f", 0.005, 0.1706, 0.4132]], "relaxed_in": "r²SCAN", "starting_structure": "a calculated one from the Materials Project"}, "values": {"net_doping_per_cm3": [1e+18, 1e+19, 1e+20, 1e+21], "seebeck_coefficient_microvolt_per_K": {"300 K": [636, 438, 246, 74], "600 K": [711, 513, 315, 124], "900 K": [758, 560, 362, 168]}, "seebeck_coefficient_with_scattering_by_density_of_states_microvolt_per_K": {"300 K": [578, 382, 196, 40], "600 K": [664, 466, 270, 79], "900 K": [714, 516, 318, 122]}, "seebeck_coefficient_by_axis_microvolt_per_K": {"a": {"300 K": [632, 434, 242, 70], "600 K": [706, 508, 310, 119], "900 K": [752, 554, 356, 161]}, "c": {"300 K": [643, 445, 252, 79], "600 K": [718, 520, 323, 131], "900 K": [768, 569, 371, 178]}}, "conductivity_over_relaxation_time_1e18_per_ohm_m_s": {"300 K": [0.0092, 0.092, 0.91, 8.5], "600 K": [0.0073, 0.073, 0.71, 5.9], "900 K": [0.0046, 0.046, 0.45, 3.8]}, "conductivity_over_relaxation_time_by_axis_1e18_per_ohm_m_s": {"a": {"300 K": [0.0088, 0.088, 0.87, 7.8], "600 K": [0.0067, 0.067, 0.66, 5.3], "900 K": [0.0042, 0.042, 0.41, 3.4]}, "c": {"300 K": [0.01, 0.1, 1.0, 10], "600 K": [0.0084, 0.084, 0.83, 7.0], "900 K": [0.0056, 0.055, 0.55, 4.7]}}, "fermi_level_below_the_valence_band_top_eV": {"300 K": [-0.13, -0.06, 0.0, 0.11], "600 K": [-0.31, -0.19, -0.07, 0.08], "900 K": [-0.54, -0.36, -0.18, 0.02]}, "conductivity_mass_in_electron_masses": {"300 K": [3.1, 3.1, 3.1, 3.3], "600 K": [3.9, 3.9, 3.9, 4.8], "900 K": [6.1, 6.1, 6.2, 7.4]}, "seebeck_mass_in_electron_masses": {"300 K": [3.0, 3.0, 3.0, 2.5], "600 K": [2.7, 2.7, 2.7, 2.3], "900 K": [2.6, 2.6, 2.6, 2.4]}, "highest_power_factor_over_relaxation_time_1e10_W_per_m_K2_s": {"300 K": 7.1, "600 K": 11, "900 K": 11}, "doping_at_that_power_factor_per_cm3": {"300 K": 4e+20, "600 K": 5e+20, "900 K": 7e+20}, "seebeck_coefficient_at_that_power_factor_microvolt_per_K": {"300 K": 148, "600 K": 186, "900 K": 193}, "gap_of_these_bands_eV": 3.8}, "ground_state": {"method": "r²SCAN", "program": "dft", "energy_above_hull_meV_per_atom": 70, "magnetic_order": "none"}, "notes_on_the_results": {"notes": ["The bands have a gap of 3.80 eV, against a gap of 3.86 eV without spin–orbit coupling.", "Within 0.3 eV of their top, the valence bands have maxima at Γ (one valley) and at Γ (one valley, 0.26 eV lower)."]}, "run_times": {"this_property": ["r²SCAN+SOC single point with band energies, 2 runs (28 atoms, 32 k-points): 29 s (bands at 16 k-points) and 1.8 min (bands at 60 k-points) on 16 vCPUs (Intel Xeon).", "BoltzTraP2, band interpolation and Boltzmann transport (28 atoms, 26 bands, 40 irreducible k-points): 6 s on 4 vCPUs (AMD EPYC).", "BoltzTraP2, band interpolation and search for valleys (28 atoms, 26 bands, 40 irreducible k-points): 2 s on 4 vCPUs (AMD EPYC).", "Together these used 37 vCPU-minutes."]}}